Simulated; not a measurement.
{"formula": "Li4TaO5", "space_group": "I4/m", "property": "surface energy and work function", "of": {"face": "(1 1 0)", "termination": "Li, with O at 0.11 Å beneath it as cut"}, "method": {"name": "r²SCAN on a slab", "program": "dft", "known_error": "In our r²SCAN tests on four faces of Fe and Ni, work functions were 0.25 to 1.0 eV too low, and Fe's mean surface energy matched measurement; other magnets' are untested."}, "notes": ["The slab was started in the crystal's magnetic order, and no other was tried at the face.", "The surface stress is rough: in our test on one face of a metal, it went from 0.8 to 1.9 N/m with the mesh and the thickness.", "The cut breaks 31.3 Li–O (2.03 to 2.34 Å) bonds per nm², for the two new faces together.", "The slab is bare and stoichiometric. A learned potential (PET-OMat) chose its cut and starting positions, from which r²SCAN relaxed it, with its middle held. A reconstruction may have been missed, and no other thickness was tried.", "The values leave out spin–orbit coupling.", "The remaining notes are on the crystal's structure and ground state.", "r²SCAN can give a metal moments that are too large, or that the real one lacks, and can choose the wrong order."], "caution": "Some of these results are doubtful; see the notes after them.", "values": {"surface_energy_J_per_m2": 0.45, "work_function_eV": 6.16, "tensile_surface_stress_averaged_over_directions_N_per_m": 1.0, "outer_atoms_move_out_from_slab_middle_A": {"Li": -0.04}}, "structure": {"cell": {"a": 6.656, "c": 4.074}, "sites": [["Li", "8h", 0.1875, 0.4229, 0], ["Ta", "2a", 0, 0, 0], ["O", "2b", 0, 0, 0.5], ["O", "8h", 0.0838, 0.7176, 0]], "relaxed_in": "r²SCAN", "starting_structure": "a calculated one from the Alexandria database", "slab": {"atoms": 30, "thickness_A": 14.1, "surface_cell": {"a": 4.07, "b": 5.13, "gamma": 66.6}}}, "ground_state": {"method": "r²SCAN", "program": "dft", "energy_above_hull_meV_per_atom": 110, "magnetic_order": "ferromagnetic"}, "notes_on_the_results": {"notes": ["Relaxed in a learned potential, the crystal itself gains a little by distorting, which may have lowered this surface energy by up to 0.03 J/m².", "The remaining notes are on the crystal's structure and ground state.", "The crystal's carriers and moments are those of holes in its anions' p bands. A functional without exact exchange spreads such holes too far, and so can a hybrid on the same symmetric structure. A real crystal would probably trap them, on single anions or in bonds between two, and not be a magnetic metal."]}, "run_times": {"this_property": ["The learned potential PET-OMat, first guess at the structure, which DFT may not use (10 atoms): 8 s on 4 vCPUs (Intel Xeon).", "The learned potential PET-OMat, screening and relaxations of candidate slabs, 3 runs (at most 96 atoms): from 83 s (1 face) to 4.8 min (14 faces) on 16 vCPUs, summing to 8.3 min.", "r²SCAN relaxation in a fixed cell, 4 runs (spin-polarised, cell with vacuum): from 26 s (30 atoms, 81 k-points, 7 steps) to 7.3 min (60 atoms, 30 k-points, 18 steps) on 16 vCPUs, summing to 14 min.", "r²SCAN single point (30 atoms, 196 k-points, spin-polarised, cell with vacuum): 4 s on one H100 GPU.", "r²SCAN single point, 5 runs (spin-polarised): from 19 s (10 atoms, 2,299 k-points) to 4.4 min (60 atoms, 63 k-points, cell with vacuum) on 16 vCPUs, summing to 8.8 min.", "r²SCAN single point, 2 runs (10 atoms, spin-polarised): 53 s (14×14×14 k-mesh) and 2.7 min (2,520 k-points) on 4 vCPUs (Intel Xeon 6975P-C).", "Together these used 8.6 vCPU-hours and 4 s of an H100.", "These runs were for 4 cuts of its faces together."]}}